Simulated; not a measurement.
{"subject": "Diffusion of one Mn adatom on Ag(111) under 3% of biaxial compression", "series": ["Adatoms on Ag(111) under 3% of biaxial compression, in which the adatom changes", "Mn adatoms on Ag(111), under strain, in which the biaxial strain changes"], "substrate": "The cell has Ag₆₄ and one adatom, in 11.19 × 11.19 Å at 60°, and is 22.6 Å high. It was cut from the fcc crystal (a = 4.077 Å in r²SCAN+rVV10), with close-packed rows along x, and its lowest 32 atoms are held. The clean slab was relaxed in each semilocal method, also from one random shake, which found nothing lower by over 0.02 eV. No other reconstruction was tried, whatever the real face does.", "method": {"r²SCAN+rVV10": "Plane-wave PAW in the DFT code, with a cutoff of 510 eV (the middle of a smooth one), 3 × 3 k-points centred on Γ, Gaussian smearing of 0.15 eV extrapolated to zero, and a dipole correction. Spin is collinear, with a free moment. Each site and saddle is converged to 0.03 eV/Å on DFT's own forces, and each saddle's DFT curvature along its path is negative or nearly zero, unless a doubt says otherwise. Forces had an SCF tolerance of 1e-6 eV an atom, which is looser than the default. Each energy had the default, and the program's search for lower electronic states.", "PBEsol": "Converged in the same way at its own lattice constant (-0.6%), with a cutoff of 420 eV. Its points began at r²SCAN+rVV10's, and it had no search of its own for other sites or paths.", "RPBE": "Converged in the same way at its own lattice constant (+3.3%), with a cutoff of 420 eV. Its points began at r²SCAN+rVV10's, and it had no search of its own for other sites or paths.", "search": "The learned potential PET-OMat-S v1.0.0, corrected to this case's 14 r²SCAN+rVV10 points, proposed the structures. From 6 unlike places it found 2 sites and traced 1 path between sites, and 4 exchanges with one surface atom, of which DFT followed the lowest if it came within about 0.6 eV of the hops. Every energy here is DFT's, but which sites a saddle joins, and the stability of each point in other directions, rest on that corrected potential. An exchange that DFT didn't follow can still end far below the adatom's lowest site.", "left_out": "The energies have no zero-point or thermal part, and no spin–orbit coupling. The cell is neutral, and the surface has no defects but those named."}, "known_errors": ["No measurement on a strained, capped, alloyed or partly covered metal was compared. Against 87 measured barriers on flat faces, mostly of metals, r²SCAN+rVV10's median error is 26% (0.08 eV), more often too high than too low, which misses our mark of 20%. Between cases that share an adatom or a substrate and differ by over 0.1 eV, it has the right order in 169 of 186 pairs, with a mean error of 47% of the mean difference. The measurements have errors too, and those of different laboratories sometimes differ severalfold. On the 67 that all three have, the median errors are 25% in r²SCAN+rVV10, 26% in PBEsol and 19% in RPBE.", "Against 26 measured adsorption energies of metal atoms, nearly all on metals, r²SCAN+rVV10's median error is 26% (0.53 eV; always guessing the measured median gives 15%), and it binds too strongly in 21. That misses our mark of 10%.", "A harder search from other starts, begun on another potential, was made for 24 random cases of this sort. It changed none of 31 barriers by over 0.03 eV, and 2 more had a value in only one of the searches. Rearranged structures are only met by chance, and it met one over 0.1 eV below the usual search's lowest in 1 of those cases. In one its lowest site was 1.6 eV (20%) higher.", "In 15 random cases on flat metals, two more layers with a finer k-mesh and more vacuum changed barriers by a mean of 0.01 eV (2% of their mean size) and at most 0.03 eV, and adsorption energies by a mean of 0.04 eV (1% or less of their mean size) and at most 0.14 eV. In 1 case the larger cell gave no barrier. In one more the two cells' lowest sites were unlike structures, 2.8 eV apart.", "In 11 random cases on flat metals, a wider cell changed barriers by a mean of 0.01 eV (3% of their mean size) and at most 0.07 eV, and adsorption energies by a mean of 0.04 eV (1% of their mean size) and at most 0.11 eV. In one more the two cells' lowest sites were unlike structures, 1.1 eV apart."], "meanings": "An adsorption energy is from the clean slab and the free atom, and is negative where the atom binds. A barrier for hopping is the highest saddle on the lowest route that was found from the adatom's lowest site to a copy of it, less that site's energy. A structure counts as rearranged, and not as a site, if an atom of the slab has left its place, or if the adatom lies over 2 Å below where it would touch the slab from above (by covalent radii).", "energies_eV": {"barrier for hopping, in the easiest direction": {"r²SCAN+rVV10": 0.038, "PBEsol": 0.043, "RPBE": 0.031}, "adsorption energy": {"r²SCAN+rVV10": -1.897, "PBEsol": -2.142, "RPBE": -1.306}}, "agreement_between_methods": ["The barrier for hopping spans 0.012 eV among these 3 methods, or 32% of their mean size.", "The adsorption energy spans 0.836 eV among these 3 methods, or 47% of their mean size.", "They agree on the sign of each energy that more than one of them gives."], "rates_per_second": {"about": "At 25, 100, 250 and 400 °C, for crossing one copy of that saddle from the site that its barrier counts from, by transition-state theory with no tunnelling or recrossing. Every method takes r²SCAN+rVV10's prefactors, which treat the adatom alone, on a held slab, as a quantum harmonic oscillator. The prefactors haven't been checked against measurements, and an error of 0.1 eV in a barrier changes a rate 49-fold at 25 °C and 5.6-fold at 400 °C.", "hopping, in the easiest direction": {"prefactor": "1.5e12, 1.5e12, 1.5e12, 1.5e12 (from vibrations of 2.1, 2.1 and 4.6 THz at the site, and 2.8 and 4.7 THz across the saddle)", "note": "The barrier is under 3 kT from 25 °C in r²SCAN+rVV10, PBEsol and RPBE. The motion is then no longer by separate hops, and the rate is only a scale.", "r²SCAN+rVV10": "3.5e11, 4.7e11, 6.6e11, 8.0e11", "PBEsol": "2.9e11, 4.0e11, 5.9e11, 7.3e11", "RPBE": "4.6e11, 5.8e11, 7.7e11, 9.0e11", "fastest_over_slowest": "1.6, 1.5, 1.3, 1.2"}}, "routes_in_r²SCAN+rVV10": {"barrier for hopping, in the easiest direction": "Routes of this height span the whole plane. On the corrected potential one of them has 2 moves, of 1.6 and 1.6 Å, and advances by (-1.4, -2.4) Å."}, "sites_and_saddles_in_r²SCAN+rVV10": {"lowest site": {"place": "an fcc hollow (above no atom of the second layer)", "nearest_neighbours_A": "3 Ag at 2.68", "height_over_the_clean_slab's_outermost_atom_A": 2.1, "most_displaced_atom_of_the_slab": "Ag, by 0.04 Å", "adatom's_Bader_charge_e": 0.56, "adatom's_Hirshfeld_moment_muB": 5.07, "cell's_moment_muB": 5.11, "change_in_the_work_function_eV": -0.49, "atoms_around_the_adatom_A": "Mn 0.00 0.00 0.00; Ag -1.42 -0.82 -2.12; Ag 0.00 1.64 -2.12; Ag 1.42 -0.82 -2.12; Ag -2.79 1.61 -2.06; Ag 2.79 1.61 -2.06; Ag 0.00 -3.22 -2.06"}, "saddle of the hop": {"energy_over_the_lowest_site_eV": 0.038, "place": "a bridge", "nearest_neighbours_A": "2 Ag at 2.61, 1 Ag at 3.06, 1 Ag at 3.13", "height_over_the_clean_slab's_outermost_atom_A": 2.09, "most_displaced_atom_of_the_slab": "Ag, by 0.12 Å", "adatom's_Bader_charge_e": 0.56, "adatom's_Hirshfeld_moment_muB": 5.08, "cell's_moment_muB": 5.12, "change_in_the_work_function_eV": -0.49, "adatom's_rough_share_of_the_motion_along_the_path": 0.99, "atoms_around_the_adatom_A": "Mn 0.00 0.00 0.00; Ag 0.69 -1.28 -2.17; Ag -0.76 1.24 -2.17; Ag 2.03 1.17 -1.97; Ag -2.10 -1.21 -1.99; Ag 3.46 -1.24 -2.07; Ag 0.66 3.62 -2.07"}, "other site 1": {"energy_over_the_lowest_site_eV": 0.009, "place": "an hcp hollow (above an atom of the second layer)", "nearest_neighbours_A": "3 Ag at 2.68", "height_over_the_clean_slab's_outermost_atom_A": 2.1, "most_displaced_atom_of_the_slab": "Ag, by 0.04 Å", "adatom's_Bader_charge_e": 0.57, "adatom's_Hirshfeld_moment_muB": 5.07, "cell's_moment_muB": 5.11, "change_in_the_work_function_eV": -0.5, "atoms_around_the_adatom_A": "Mn 0.00 0.00 0.00; Ag -1.41 0.82 -2.12; Ag 0.01 -1.64 -2.12; Ag 1.43 0.82 -2.12; Ag -2.78 -1.61 -2.06; Ag 0.01 3.22 -2.06; Ag 2.80 -1.61 -2.06"}}, "clean_surface": {"work_function_eV": {"r²SCAN+rVV10": 4.52, "PBEsol": 4.64, "RPBE": 4.24}, "top_layer's_d_band_centre_from_the_Fermi_level_eV": {"r²SCAN+rVV10": {"Ag": -4.57}}}, "free_atom": {"moment_muB": {"r²SCAN+rVV10": 5.0, "PBEsol": 5.0, "RPBE": 5.0}}, "run_times": ["r²SCAN+rVV10 relaxation of a bulk metal in the DFT code (1 atoms): 8 s on 8 vCPUs (AMD EPYC).", "r²SCAN+rVV10 relaxation of a clean slab (64 atoms): 320 s on 16 vCPUs (AMD EPYC).", "search for sites and paths on the learned potential PET-OMat-S v1.0.0 (65 atoms): 92 s on 8 vCPUs (Intel Xeon).", "r²SCAN+rVV10 single points that steer the search in the DFT code, 5 runs (65 atoms): 16 to 18 s each on one H100.", "search for sites and paths on the learned potential PET-OMat-S v1.0.0, corrected to the DFT points so far, 2 runs (65 atoms): 87 to 204 s each on 8 vCPUs (AMD EPYC).", "r²SCAN+rVV10 points that settle a minimum, and its search for lower states, in the DFT code, 2 runs (65 atoms): 34 to 35 s each on one H100.", "r²SCAN+rVV10 points that settle a saddle, and its search for lower states, in the DFT code (65 atoms): 39 s on one H100.", "r²SCAN+rVV10 single point of a clean slab, with the search for lower states, in the DFT code (64 atoms): 27 s on one H100.", "r²SCAN+rVV10 states of a free atom in the DFT code (1 atoms): 39 s on 8 vCPUs (AMD EPYC).", "r²SCAN+rVV10 single points for the adatom's vibrations in the DFT code, 2 runs (65 atoms): 38 to 39 s each on one H100.", "PBEsol relaxation of a bulk metal in the DFT code (1 atoms): 8 s on 8 vCPUs (AMD EPYC).", "PBEsol relaxation of a clean slab, 2 runs (64 atoms): 29 to 242 s each on 16 vCPUs (AMD EPYC, Intel Xeon).", "PBEsol single point of a clean slab, with the search for lower states, in the DFT code (64 atoms): 573 s on 16 vCPUs (Intel Xeon).", "PBEsol states of a free atom in the DFT code (1 atoms): 10 s on 8 vCPUs (AMD EPYC).", "PBEsol points that settle a minimum, and its search for lower states, in the DFT code, 2 runs (65 atoms): 28 to 34 s each on one H100.", "PBEsol points that settle a saddle, and its search for lower states, in the DFT code (65 atoms): 42 s on one H100.", "RPBE relaxation of a bulk metal in the DFT code (1 atoms): 8 s on 8 vCPUs (AMD EPYC).", "RPBE relaxation of a clean slab, 2 runs (64 atoms): 37 to 377 s each on 16 vCPUs (AMD EPYC 9755, Intel Xeon).", "RPBE single point of a clean slab, with the search for lower states, in the DFT code (64 atoms): 329 s on 16 vCPUs (AMD EPYC).", "RPBE states of a free atom in the DFT code (1 atoms): 13 s on 8 vCPUs (AMD EPYC).", "RPBE points that settle a minimum, and its search for lower states, in the DFT code, 2 runs (65 atoms): 32 to 41 s each on one H100.", "RPBE points that settle a saddle, and its search for lower states, in the DFT code (65 atoms): 29 s on one H100."]}